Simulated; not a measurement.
{"formula": "ZrSi", "space_group": "Cmcm", "property": "band gap", "method": {"name": "HSE06, without phonons or spin–orbit coupling", "program": "dft", "known_error": "In our tests HSE06 closed several narrow gaps, of up to 0.3 eV, and an optical one of 0.75 eV. A zero can also be false where the real crystal has a lower symmetry."}, "structure": {"cell": {"a": 3.768, "b": 9.945, "c": 3.761}, "sites": [["Zr", "4c", 0, 0.1451, 0.25], ["Si", "4c", 0, 0.4221, 0.25]], "relaxed_in": "r²SCAN", "starting_structure": "a measured one from the Crystallography Open Database"}, "values": {"band_gap_eV": 0.0}, "measured": ["Measured on ZrSi (B27, Pnma): band gap 0 eV (metallic, no gap).", "Measured on ZrSi (phase not stated): band gap 0 eV (metallic, no gap)."], "ground_state": {"method": "r²SCAN", "program": "dft", "energy_above_hull_meV_per_atom": 0, "band_gap_eV": 0.0, "magnetic_order": "none"}, "run_times": {"this_property": ["HSE06 single point with band energies (4 atoms, 256 k-points, bands at 10 k-points): 99 s on 16 vCPUs (Intel Xeon)."]}}